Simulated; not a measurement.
{"formula": "BaYAuTe3", "space_group": "P2_1/m", "property": "Mössbauer parameters", "of": {"nucleus": "197Au"}, "method": {"name": "r²SCAN+rVV10", "program": "dft", "known_error": "Those of linear gold(I) were 11 to 38% too small, and those of square-planar gold(III) up to 1.9 mm/s off, most of all where the measured one is near zero."}, "notes": ["Spin–orbit coupling is left out, which can move the gradients at and beside Au and Te. In our tests it moved some heavy elements' by next to nothing, and Bi's in Bi₂Se₃ by over half.", "The remaining notes are on the crystal's structure and ground state.", "Without spin–orbit coupling, a narrow gap in r²SCAN+rVV10 of a compound of Sb, Te, Hg or Tl can be too wide as well as too narrow."], "caution": "The crystal's structure or ground state is in some doubt; see the notes after the results.", "values": {"sites": {"Au": {"isomer_shift_mm_per_s": null, "quadrupole_splitting_mm_per_s": 0.4, "Vzz_1e21_V_per_m2": 3.43, "asymmetry": 0.74, "Vzz_axis": "at 64° to its shortest bond (to Te)"}}}, "structure": {"cell": {"a": 9.078, "b": 4.457, "c": 10.056, "beta": 105.08}, "sites": [["Ba", "2e", 0.1985, 0.25, 0.256], ["Y", "2e", 0.6796, 0.25, 0.1608], ["Au", "2e", 0.0822, 0.25, 0.5861], ["Te", "2e", 0.0979, 0.25, 0.8697], ["Te", "2e", 0.5565, 0.25, 0.8421], ["Te", "2e", 0.7472, 0.25, 0.4711]], "relaxed_in": "r²SCAN+rVV10", "starting_structure": "a calculated one from the Open Quantum Materials Database"}, "ground_state": {"method": "r²SCAN+rVV10", "program": "dft", "energy_above_hull_meV_per_atom": 18, "magnetic_order": "none"}, "notes_on_the_results": {"notes": ["The parameters are for atoms at rest. Velocities are for the γ ray of 77.3 keV. The splitting has the sign of eQVzz, for the ground level's tabulated quadrupole moment Q of +547 mb (Stone, IAEA, INDC(NDS)-0833, 2021).", "At Au the isomer shift comes out as −1.39 mm/s.", "By Löwdin's projections in the DFT code, Au's d orbitals hold 9.78 electrons, and dxy + dx²−y² − (dxz + dyz)/2 − dz² is 0.00, with z along the axis of Vzz. These counts move charge from anions to cations, so they compare only between sites with like neighbours, and to about 0.03 electron. A positive imbalance makes Vzz more positive, but uneven p orbitals, which aren't counted, often outweigh it.", "The isomer shift is against a source in Pt, from the density at the nucleus by a straight line that is fitted to the measured shifts of 12 sites. It misses those by nearly a fifth of their range, so the shift isn't given as a value.", "The remaining notes are on the crystal's structure and ground state.", "The crystal's relaxation moved far from the starting structure.", "The crystal lies 18 meV per atom above another structure of this formula, one from Alexandria in space group Cmcm."]}, "run_times": {"this_property": ["r²SCAN+rVV10 single point with electric field gradients (12 atoms, 100 k-points): 51 s on 4 vCPUs (Intel Xeon).", "r²SCAN+rVV10 single point (12 atoms, 100 k-points): 15 s on 16 vCPUs (AMD EPYC).", "Together these used 7.4 vCPU-minutes."]}}